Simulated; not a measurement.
{"formula": "Ba4WN4Cl2", "space_group": "P2_1/m", "property": "refractive index and optical absorption", "method": {"name": "r²SCAN+rVV10 by independent particles, moved to HSE06's gap, without excitons, local fields, phonons or spin–orbit coupling", "program": "dft", "known_error": "In our tests on 54 crystals with direct gaps over 1.2 eV, it missed the refractive index measured below the gap by 3% on average, while Abbe numbers were about a quarter too high, and absorption near the edge was often only half the measured."}, "notes": ["If p, d or f levels of W form a band edge, spin–orbit coupling mixes them, which can brighten a weak or forbidden transition, though not one that parity forbids, and can shrink the spread between polarisations.", "The onsets share the error of HSE06's gap. We have no test on such crystals, and in our tests on other compounds of early transition metals HSE06 was usually wider than the measured gap, mostly an edge of absorption, by 0.4 to 1.0 eV.", "The remaining notes are on the crystal's structure and ground state.", "The gap in r²SCAN+rVV10 is typically 20 to 30% too narrow, by our tests."], "values": {"refractive_index_at_long_wavelengths": 2.08, "electronic_permittivity": 4.31, "refractive_index_at_589_nm": 2.16, "refractive_index_at_589_nm_by_polarisation": {"along b": 2.14, "at 20° from a": 2.15, "at 30° from c": 2.18}, "birefringence_at_long_wavelengths": 0.035, "birefringence_at_589_nm": 0.044, "abbe_number": 18, "onset_of_direct_absorption_at_1_per_μm_eV": 3.66, "onset_above_band_gap_eV": 0.35, "onset_of_direct_absorption_at_10_per_μm_eV": 4.04, "direct_absorption_at_589_nm_per_μm": 0, "efficiency_of_an_ideal_solar_cell_0.5_μm_thick_by_direct_absorption_percent": 0.7}, "structure": {"cell": {"a": 8.435, "b": 6.151, "c": 10.679, "beta": 100.16}, "sites": [["Ba", "2e", -0.0021, 0.25, 0.3682], ["Ba", "2e", 0.2891, 0.25, 0.7105], ["Ba", "2e", 0.4411, 0.25, 0.3798], ["Ba", "2e", 0.8126, 0.25, 0.913], ["W", "2e", 0.7759, 0.25, 0.6007], ["N", "2e", 0.6109, 0.25, 0.6966], ["N", "2e", 0.9674, 0.25, 0.7171], ["N", "4f", 0.2398, 0.5026, 0.5028], ["Cl", "2e", 0.1614, 0.25, 0.1026], ["Cl", "2e", 0.6584, 0.25, 0.1613]], "relaxed_in": "r²SCAN+rVV10", "starting_structure": "a calculated one from the Materials Project"}, "ground_state": {"method": "r²SCAN+rVV10", "program": "dft", "energy_above_hull_meV_per_atom": 0, "magnetic_order": "none"}, "notes_on_the_results": {"notes": ["Every transition is moved up by 0.67 eV, which makes the least direct gap 3.34 eV, as in HSE06. The band gap in HSE06 is 3.31 eV, and without phonons nothing is absorbed between the two.", "The transition across r²SCAN+rVV10's least direct gap, at Γ, is forbidden or nearly so: its Kane energy 2|p|²/m is under 0.01 eV. The first transition at that point whose mean Kane energy is 1 eV or more lies 1.16 eV higher.", "Direct absorption that is under 1 per μm, but can still matter in a thick piece, begins at the least direct gap of 3.34 eV.", "Some polarisation reaches 1 per μm at 3.63 eV, and at 3.84 eV all of them do, a spread of 0.21 eV. The first polarisation lies at 29° from a and the last along b, 90° apart.", "Up to 10 eV, the mean ε₂, smoothed, has a peak of 5.5 at 7.8 eV."]}, "run_times": {"this_property": ["HSE06 single point with band energies (22 atoms, 18 k-points, bands at 7 k-points): 46 s on 16 vCPUs (AMD EPYC).", "r²SCAN+rVV10 single point with independent-particle optics, 2 runs (22 atoms, 36 k-points): 26 s (1 k-point for the optics, 94 empty bands) and 5.4 min (150 empty bands) on 16 vCPUs (AMD EPYC).", "Together these used 1.8 vCPU-hours."]}}